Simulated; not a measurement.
{"series": "Core levels after adsorption of SiHx on Ru(0001), with a quarter layer of O in hcp hollows (2×2)", "what_changes": "the number of H", "about": "These values are gathered from the members' own records, and the series may have further members that aren't given here. A pair of members is compared in the methods that have both. The methods disagree on it if two put it in opposite orders, each by more than any stated margin, and it's otherwise too close to tell if one is within that margin. Signs are counted likewise. A percentage is null where the mean size is within the margin. Agreement between methods doesn't show that they're right.", "quantities": [{"quantity": "Si 2p3/2 binding energy from the Fermi level, in eV", "methods_and_checks": ["Plane-wave PAW DFT in VASP 6.6.1, as the difference of total energies with and without a core hole, corrected on a surface for the hole's periodic images. Each functional takes the same structure, which r²SCAN+rVV10 in our DFT code relaxed, mostly from a learned potential's proposal. Each element's binding energies are tied to one measured line, so the functionals' agreement on their size shows little, and it's their changes between members that test them. The runs have a frozen core, and on our test molecules r²SCAN's 2p shifts of Al, Si, P and S were on average 6 to 7% larger than all-electron PySCF's, by up to 0.6 eV, and some metals' were off by as large a share or more. A small shift whose initial- and final-state parts nearly cancel can be off by a larger one. A member with unlike atoms of an element gives the sort that its note names. Unless the quantity names an element, that atom can be of another element from one member to the next, as the one that binds comes first. Outside metals each face has its own zero, its vacuum level, so a change of binding energy between faces includes that of their potentials, and spectra wouldn't show it as it stands. Members can differ in their site and coverage, and their own records have the known errors."], "members": [{"member": "SiH2", "note": "2p3/2 of Si in SiH2, bonded to 2 H, and to O and 2 Ru of the surface; its sort is unchecked against measurements", "r²SCAN": 99.67, "RPBE": 99.71, "PBEsol": 99.73}, {"member": "SiH3", "note": "2p3/2 of Si in SiH3, bonded to 3 H, and to 3 Ru of the surface; its sort is unchecked against measurements", "r²SCAN": 99.4, "RPBE": 99.47, "PBEsol": 99.47}], "agreement": {"margin": 0.1, "all methods": {"on_each_member's_sign": {"agree": 2, "disagree": 0}, "on_each_pair's_order": {"agree": 1, "disagree": 0}}, "RPBE against r²SCAN": {"on_each_member's_sign": {"agree": 2, "disagree": 0}, "on_each_pair's_order": {"agree": 1, "disagree": 0}, "mean_difference": 0.055, "mean_absolute_difference_as_percent_of_the_mean_size": 0.1, "mean_absolute_difference_in_changes_between_members_as_percent_of_their_mean_size": 11.1}, "PBEsol against r²SCAN": {"on_each_member's_sign": {"agree": 2, "disagree": 0}, "on_each_pair's_order": {"agree": 1, "disagree": 0}, "mean_difference": 0.065, "mean_absolute_difference_as_percent_of_the_mean_size": 0.1, "mean_absolute_difference_in_changes_between_members_as_percent_of_their_mean_size": 3.7}}}, {"quantity": "shift from the substrate's own line, of a surface atom that the species has changed, in eV", "methods_and_checks": ["Plane-wave PAW DFT in VASP 6.6.1, as the difference of total energies with and without a core hole, corrected on a surface for the hole's periodic images. Each functional takes the same structure, which r²SCAN+rVV10 in our DFT code relaxed, mostly from a learned potential's proposal. Each element's binding energies are tied to one measured line, so the functionals' agreement on their size shows little, and it's their changes between members that test them. The runs have a frozen core, and on our test molecules r²SCAN's 2p shifts of Al, Si, P and S were on average 6 to 7% larger than all-electron PySCF's, by up to 0.6 eV, and some metals' were off by as large a share or more. A small shift whose initial- and final-state parts nearly cancel can be off by a larger one. A member with unlike atoms of an element gives the sort that its note names. Unless the quantity names an element, that atom can be of another element from one member to the next, as the one that binds comes first. Outside metals each face has its own zero, its vacuum level, so a change of binding energy between faces includes that of their potentials, and spectra wouldn't show it as it stands. Members can differ in their site and coverage, and their own records have the known errors."], "members": [{"member": "SiH2", "note": "3d5/2 of surface Ru bonded to 9 Ru, and to Si of the species; its sort is unchecked against measurements", "r²SCAN": -0.32, "RPBE": -0.32, "PBEsol": -0.34}, {"member": "SiH3", "note": "3d5/2 of surface Ru bonded to O and 9 Ru, and to Si of the species; its sort is unchecked against measurements", "r²SCAN": -0.03, "RPBE": -0.04, "PBEsol": -0.05}], "agreement": {"margin": 0.1, "all methods": {"on_each_member's_sign": {"agree": 1, "disagree": 0, "too_close_to_tell": 1}, "on_each_pair's_order": {"agree": 1, "disagree": 0}}, "RPBE against r²SCAN": {"on_each_member's_sign": {"agree": 1, "disagree": 0, "too_close_to_tell": 1}, "on_each_pair's_order": {"agree": 1, "disagree": 0}, "mean_difference": -0.005, "mean_absolute_difference_as_percent_of_the_mean_size": 2.9, "mean_absolute_difference_in_changes_between_members_as_percent_of_their_mean_size": 3.4}, "PBEsol against r²SCAN": {"on_each_member's_sign": {"agree": 1, "disagree": 0, "too_close_to_tell": 1}, "on_each_pair's_order": {"agree": 1, "disagree": 0}, "mean_difference": -0.02, "mean_absolute_difference_as_percent_of_the_mean_size": 11.4, "mean_absolute_difference_in_changes_between_members_as_percent_of_their_mean_size": 0.0}}}]}